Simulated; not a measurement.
{"formula": "MgZrPtCu", "space_group": "F-43m", "property": "plasma frequency and Fermi velocity", "method": {"name": "r²SCAN", "program": "The DFT code and BoltzTraP2 26.3.1", "known_error": "In our tests on 28 metals, its plasma frequencies missed the measured ones by 13% in the median and were mostly too high, most of all in the magnets Fe and FeSn, at 1.7 and 2.6 times the measured."}, "notes": ["BoltzTraP2 interpolated the bands from 120 irreducible k-points. The sums over the Fermi surface are at 300 K, without spin–orbit coupling. The plasma frequency is Drude's, unscreened. All electrons are taken to have one mean free path λ, which isn't calculated. Correlations that make electrons heavier are left out."], "values": {"plasma_frequency_eV": 4.81, "rms_fermi_velocity_1e5_m_per_s": 4.91, "resistivity_times_mean_free_path_1e-16_ohm_m2": 10.7}, "structure": {"cell": {"a": 6.442}, "sites": [["Mg", "4a", 0, 0, 0], ["Zr", "4b", 0.5, 0.5, 0.5], ["Pt", "4c", 0.25, 0.25, 0.25], ["Cu", "4d", 0.75, 0.75, 0.75]], "relaxed_in": "r²SCAN", "starting_structure": "a calculated one from the Alexandria database"}, "ground_state": {"method": "r²SCAN", "program": "dft", "energy_above_hull_meV_per_atom": 27, "magnetic_order": "none"}, "notes_on_the_results": {"notes": ["On their own k-mesh, these sums have 0.61 states per eV and atom at the Fermi level."]}, "run_times": {"this_property": ["r²SCAN single point with band energies, 3 runs (4 atoms, 9×9×9 k-mesh): from 7 s (bands at 47 k-points) to 18 s (bands at 320 k-points) on 4 vCPUs (AMD EPYC), summing to 35 s.", "BoltzTraP2, band interpolation and Boltzmann transport, 2 runs (4 atoms, 3 bands): 7 s (47 irreducible k-points) and 7 s (120 irreducible k-points) on 4 vCPUs (AMD EPYC).", "Together these used 3.3 vCPU-minutes."]}}